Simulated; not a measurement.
{"formula": "RbK2GdV2O8", "space_group": "P-3m1", "property": "band gap and magnetic moments under pressure", "method": {"name": "r²SCAN, from cells of slightly less and more volume with the shape and atoms relaxed, at 0 K", "program": "dft", "known_error": "In our tests of r²SCAN on nine mostly stiff crystals without moments, the gap's dE/d ln V was on average 1.0 eV from the measured one and its dE/dP 7 meV per GPa, though a soft crystal's error per GPa can be many times that, and those tests say nothing of a magnet's slopes."}, "notes": ["The remaining notes are on the crystal's structure and ground state.", "In a wide-gap oxide of Ti, V, Nb, Ta, Mo or W, the gap in r²SCAN is typically 0 to 15% below the measured edge of absorption, by our tests.", "r²SCAN can choose the wrong magnetic order, or give one to a crystal that really has none."], "caution": "Some of these results are doubtful; see the notes after them.", "structure": {"cell": {"a": 5.979, "c": 7.655}, "sites": [["Rb", "1a", 0, 0, 0], ["K", "2d", "1/3", "2/3", 0.3111], ["Gd", "1b", 0, 0, 0.5], ["V", "2d", "1/3", "2/3", 0.7579], ["O", "2d", "1/3", "2/3", 0.9732], ["O", "6i", 0.1767, 0.8233, 0.6778]], "relaxed_in": "r²SCAN", "starting_structure": "a measured one from the Crystallography Open Database"}, "values": {"gap_slope_with_pressure_meV_per_GPa": 6.7, "gap_slope_with_log_volume_eV": -0.32, "least_direct_gap_slope_with_log_volume_eV": 0.09, "log_moment_slope_with_log_volume": 0.01, "hydrostatic_bulk_modulus_GPa": 47.8}, "ground_state": {"method": "r²SCAN", "program": "dft", "energy_above_hull_meV_per_atom": 2, "band_gap_eV": 3.77, "magnetic_order": "ferromagnetic", "kind_of_order_is_decided_in_this_method": false}, "notes_on_the_results": {"notes": ["With 2% less and more volume (steps of 0.02 in ln V), and the shape and atoms relaxed, in the same magnetic order, the pressure changes by +1.01 and −0.91 GPa, which is a bulk modulus of 47.8 GPa. Each 1% of volume changes a by 0.26% and c by 0.48%.", "The r²SCAN gap changes by +7 meV when squeezed and by −6 meV when stretched, so dE/d ln V is −0.32 eV and dE/dP is 6.7 meV per GPa.", "The least direct gap changes by −1 meV when squeezed and by +2 meV when stretched, so its dE/d ln V is 0.09 eV and its dE/dP is −1.9 meV per GPa.", "The integral of the spin density's size, which is 0.50 μB per atom, changes by −0.01% when squeezed and by +0.01% when stretched, so d ln m/d ln V is 0.01. The net moment doesn't change.", "A slope of under 1 eV in the volume is within the method's error, so even its sign is unsure.", "The remaining notes are on the crystal's structure and ground state.", "The magnetic order is undecided, since the lowest states are too close to rank with confidence.", "The gap depends on the order: in r²SCAN and on the same k-points, another state, with opposed spins and no net moment, has a gap that is 0.05 eV wider."]}, "run_times": {"this_property": ["r²SCAN relaxation in a fixed cell, 7 runs (14 atoms, 240 k-points, spin-polarised): from 16 s (1 step) to 31 s (5 steps) on 16 vCPUs (AMD EPYC), summing to 2.5 min.", "r²SCAN single point with band energies, 3 runs (14 atoms, 240 k-points, bands at 35 k-points, spin-polarised): 10 to 18 s each on 16 vCPUs (AMD EPYC), summing to 41 s.", "Together these used 51 vCPU-minutes."]}}